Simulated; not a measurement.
{"material": "amorphous SiO₂/largely crystalline HfO₂ with an oxide layer of 75% Lu and 25% Ti", "family": "dipole layers between amorphous silica and largely crystalline hafnia", "design": {"dopant": "Lu", "codopant": "Ti", "share": 25}, "added_cations_1e14_per_cm2": {"Lu": 5.44, "Ti": 1.81}, "method": "Learned potentials made this structure. NEP89 quenched the two films, and PET-MAD relaxed them, and then, with every mass set to 25 u, melted the middle of the stack at 5000 K, held it at 3200 K for 4.5 ps, cooled it to 1400 K in 9 ps and then to 100 K, and relaxed it. r²SCAN at 500 eV (PAW, Γ point, dipole correction) then relaxed it for up to 12 steps, towards 0.12 eV/Å. Atoms tagged 0 stayed where the potentials put them, and those tagged 2 moved as one body. The undoped stacks' and crystalline oxides' values were calculated beforehand in the DFT code, with the same PAW files. A threshold shift is the vacuum step of a blank, which is the same stack with a layer of HfO₂, less this stack's.", "check_against_measurements": "This method missed its check: for six elements, differences between mean shifts were 0.32 V off, where 0.25 was allowed and predicting no change gives 0.44. That supports a large change's direction, and not its size. The other quantities are unchecked. No measured shift was compared for Lu. Measured with Ti alone, in other stacks: about +0.25 V for 1 nm of its oxide (Maeng et al., Applied Physics Letters 96, 082905, 2010).", "limits": "There is no silicon channel, gate metal or fixed charge, and the layer was put at the interface by hand. The potentials have no explicit long-range electrostatics. PET-MAD's energies favour large dipoles more than r²SCAN's do, so it probably exaggerates differences between layers. The slab's free faces can set its gap. The melt's height is fixed by an assumed volume for each oxide, which the added thickness mostly repeats.", "note": "This is one small glass. Its step scatters from glass to glass by 0.6 to 1.2 V, depending on the layer, so only the mean of many is a prediction. A state's shares are as the DFT code divides it among the atoms, and another division would give other shares.", "zero_of_the_shifts": "The blank only adds HfO₂ to HfO₂, which should shift nothing, yet its vacuum step lies 0.26 ± 0.05 V from that of the stack with no layer, for an unknown cause. So the zero of these shifts is unsure by about that much, and those from the blank were mostly more negative than the measured ones. This layer's mean shift is negative from the blank and positive from the stack with no layer, so the calculation doesn't show which way it moves a threshold.", "threshold_shift_of_all_cells_V": {"mean": -0.221, "standard_error": 0.071, "cells": 128, "mean_from_the_stack_with_no_layer": 0.044}, "r2SCAN": {"vacuum_step_hafnia_less_silica_eV": -0.488, "slab_gap_eV": 3.625, "highest_filled_state_shares": {"O": 0.95, "Si": 0.0, "Hf": 0.05, "Lu": 0.0, "Ti": 0.0}, "lowest_empty_state_shares": {"O": 0.21, "Si": 0.0, "Hf": 0.04, "Lu": 0.02, "Ti": 0.72}, "threshold_shift_V": -1.353, "largest_force_left_eV_per_angstrom": 0.111, "dopants": {"Lu": {"effective_coordination_number": 5.28, "oxygen_bond_angstrom": 2.22, "share_of_its_oxygens_on_Si": 0.29, "share_of_its_oxygens_on_Hf": 0.67}, "Ti": {"effective_coordination_number": 4.31, "oxygen_bond_angstrom": 1.869, "share_of_its_oxygens_on_Si": 0.22, "share_of_its_oxygens_on_Hf": 0.56}}, "Si_O_Si_bridges": 41, "oxygens_on_one_Si": 13, "O_O_bonds": 0}, "structure_from_the_learned_potentials": {"cell_angstrom": [10.5, 10.5, 29.0], "elements": "O Si O Si O O Si Si O Si O Si O O O O Si O O O O Si Si O O O Si O O O O O Si O O O O Si O O O O Si O O Si Si Si O O O Si O O Si O O O O O O Si Si O O O O O Si Si Si Si O Hf O O Hf O O O Hf Hf O O O Hf O Hf O Hf O O Hf O O O O Hf O O O O O Hf Hf O O Hf Hf O O Hf Hf O Hf O O Hf O O O O O O O O Hf O Hf O Hf O O O O O O Hf O O O Hf Hf Hf O O O Lu Lu O Lu O O O O O O O O O Lu Ti Ti Lu Lu", "tags": "001110000111110001010111100110010101011101101011111100110110000000000011112222222112121111212222121111112121222222222121111222211122121211112111111111111111111111111", "positions_angstrom": [[10.264, 2.8, 5.347], [2.263, 7.018, 6.891], [4.424, 8.486, 12.965], [8.952, 1.127, 10.674], [3.997, 7.989, 10.394], [3.798, 2.827, 8.136], [10.419, 5.594, 7.387], [8.931, 3.667, 5.856], [3.517, 6.931, 5.888], [5.064, 8.5, 11.481], [5.23, 1.716, 9.91], [3.816, 2.514, 9.748], [5.075, 4.448, 15.03], [5.59, 9.91, 10.902], [2.628, 7.058, 8.472], [5.298, 7.05, 7.712], [6.586, 6.3, 8.304], [8.772, 1.085, 12.227], [7.691, 7.498, 8.369], [8.744, 6.597, 10.549], [1.378, 5.684, 6.708], [1.653, 0.98, 11.455], [8.553, 3.56, 15.245], [9.277, 2.505, 9.894], [2.376, 10.209, 12.042], [4.754, 1.205, 6.195], [3.985, 2.627, 6.532], [7.686, 0.546, 9.85], [0.937, 1.801, 12.608], [5.816, 10.239, 8.165], [1.142, 0.468, 5.977], [9.638, 3.229, 14.13], [9.658, 3.0, 8.417], [7.204, 2.676, 14.972], [2.437, 2.69, 5.983], [4.386, 5.663, 12.51], [10.167, 6.987, 8.163], [7.221, 6.253, 11.074], [3.761, 3.788, 10.734], [9.025, 3.343, 16.759], [7.506, 3.908, 5.069], [1.334, 8.315, 10.421], [6.066, 0.34, 9.679], [3.308, 9.922, 7.287], [0.154, 0.361, 10.6], [5.055, 7.336, 6.125], [0.434, 9.45, 9.748], [9.038, 7.46, 9.218], [6.451, 5.632, 9.786], [7.709, 8.82, 16.549], [9.416, 8.954, 9.652], [3.188, 4.943, 11.762], [1.452, 8.335, 6.383], [1.031, 9.946, 8.383], [2.592, 7.327, 10.039], [2.502, 1.64, 10.236], [5.306, 8.948, 5.901], [2.332, 5.96, 10.803], [6.415, 7.576, 11.507], [5.923, 6.235, 5.259], [10.247, 4.506, 8.569], [1.723, 9.815, 6.962], [6.281, 4.722, 5.83], [6.855, 5.044, 7.32], [4.933, 3.802, 5.902], [8.547, 2.899, 7.238], [9.44, 5.187, 6.165], [0.447, 2.175, 7.832], [0.943, 2.064, 6.262], [4.836, 10.209, 6.859], [8.144, 5.989, 13.733], [5.725, 3.06, 15.498], [4.27, 1.882, 19.119], [9.981, 1.242, 13.875], [0.648, 6.451, 23.867], [0.643, 8.892, 23.929], [9.398, 2.504, 23.506], [2.394, 6.5, 21.909], [4.144, 6.449, 23.866], [2.395, 1.252, 21.925], [2.394, 7.746, 23.498], [3.959, 1.608, 17.196], [0.779, 5.116, 15.64], [9.394, 9.225, 22.116], [6.241, 8.703, 19.223], [5.897, 2.504, 23.506], [2.171, 0.67, 17.796], [5.726, 6.753, 19.647], [5.662, 3.197, 17.151], [2.292, 1.111, 19.821], [5.892, 6.504, 21.908], [0.875, 7.458, 18.896], [0.647, 5.087, 22.391], [2.395, 3.97, 22.109], [7.646, 8.892, 23.931], [0.646, 3.649, 23.925], [3.871, 7.469, 18.557], [9.395, 7.748, 23.499], [9.487, 5.655, 17.923], [0.351, 9.871, 14.376], [5.977, 5.733, 18.002], [1.788, 7.061, 13.822], [3.915, 10.239, 20.337], [9.527, 1.413, 19.79], [4.145, 10.339, 22.407], [0.442, 1.515, 15.799], [9.398, 6.5, 21.912], [8.145, 9.406, 18.401], [7.646, 10.34, 22.409], [5.897, 3.975, 22.112], [7.647, 1.207, 23.884], [2.396, 2.502, 23.507], [0.645, 10.339, 22.407], [9.399, 3.97, 22.107], [7.649, 5.086, 22.388], [0.649, 1.205, 23.883], [4.143, 8.891, 23.927], [9.534, 6.39, 19.848], [4.147, 1.205, 23.882], [9.751, 0.156, 18.06], [4.18, 5.484, 20.238], [7.723, 0.158, 20.164], [0.709, 5.312, 20.347], [5.896, 9.229, 22.119], [7.649, 3.649, 23.921], [5.896, 1.256, 21.925], [5.895, 7.747, 23.498], [2.889, 3.162, 16.669], [6.54, 10.399, 15.876], [0.78, 2.448, 19.21], [4.145, 5.086, 22.39], [2.394, 9.225, 22.116], [7.615, 5.606, 20.091], [9.396, 1.251, 21.926], [3.862, 6.792, 15.916], [7.644, 6.452, 23.862], [8.014, 5.082, 15.068], [2.382, 6.373, 19.706], [0.696, 0.066, 20.345], [2.506, 9.22, 16.024], [4.145, 3.648, 23.923], [0.547, 6.547, 17.123], [0.746, 10.236, 16.615], [5.658, 0.214, 19.475], [9.688, 6.456, 13.584], [2.0, 4.485, 12.819], [8.339, 2.879, 19.52], [4.119, 5.006, 17.044], [8.982, 8.592, 14.803], [10.372, 8.293, 16.417], [5.114, 6.717, 14.161], [8.214, 0.09, 14.713], [5.27, 8.872, 15.481], [7.478, 5.331, 12.39], [5.056, 1.52, 15.379], [8.942, 8.167, 19.606], [2.079, 5.324, 17.97], [4.644, 10.153, 17.586], [7.295, 7.306, 14.117], [6.904, 0.58, 17.735], [2.418, 9.047, 13.774], [0.924, 5.563, 13.845], [4.017, 8.474, 16.822], [0.801, 3.247, 17.125], [7.585, 4.226, 18.194]]}, "structure_after_r2SCAN": {"cell_angstrom": [10.5, 10.5, 29.0], "elements": "O Si O Si O O Si Si O Si O Si O O O O Si O O O O Si Si O O O Si O O O O O Si O O O O Si O O O O Si O O Si Si Si O O O Si O O Si O O O O O O Si Si O O O O O Si Si Si Si O Hf O O Hf O O O Hf Hf O O O Hf O Hf O Hf O O Hf O O O O Hf O O O O O Hf Hf O O Hf Hf O O Hf Hf O Hf O O Hf O O O O O O O O Hf O Hf O Hf O O O O O O Hf O O O Hf Hf Hf O O O Lu Lu O Lu O O O O O O O O O Lu Ti Ti Lu Lu", "tags": "001110000111110001010111100110010101011101101011111100110110000000000011112222222112121111212222121111112121222222222121111222211122121211112111111111111111111111111", "positions_angstrom": [[10.264, 2.8, 5.347], [2.263, 7.018, 6.891], [4.548, 8.54, 12.937], [9.007, 1.145, 10.689], [4.047, 8.034, 10.358], [3.798, 2.827, 8.136], [10.419, 5.594, 7.387], [8.931, 3.667, 5.856], [3.517, 6.931, 5.888], [5.128, 8.543, 11.436], [5.322, 1.77, 9.867], [3.889, 2.54, 9.741], [5.403, 4.643, 14.98], [5.628, 9.966, 10.884], [2.628, 7.058, 8.472], [5.298, 7.05, 7.712], [6.586, 6.3, 8.304], [8.886, 1.174, 12.244], [7.691, 7.498, 8.369], [8.777, 6.577, 10.524], [1.378, 5.684, 6.708], [1.74, 0.994, 11.4], [8.872, 3.761, 15.212], [9.306, 2.517, 9.896], [2.463, 10.225, 11.981], [4.754, 1.205, 6.195], [3.985, 2.627, 6.532], [7.744, 0.549, 9.858], [1.063, 1.882, 12.517], [5.816, 10.239, 8.165], [1.142, 0.468, 5.977], [9.937, 3.407, 14.082], [9.658, 3.0, 8.417], [7.53, 2.876, 14.921], [2.437, 2.69, 5.983], [4.591, 5.738, 12.426], [10.167, 6.987, 8.163], [7.259, 6.267, 11.074], [3.857, 3.806, 10.734], [9.357, 3.54, 16.717], [7.506, 3.908, 5.069], [1.373, 8.311, 10.421], [6.121, 0.376, 9.659], [3.308, 9.922, 7.287], [0.211, 0.366, 10.595], [5.055, 7.336, 6.125], [0.462, 9.443, 9.759], [9.046, 7.468, 9.213], [6.473, 5.634, 9.793], [8.002, 9.001, 16.553], [9.442, 8.949, 9.675], [3.355, 4.988, 11.768], [1.452, 8.335, 6.383], [1.031, 9.946, 8.383], [2.643, 7.342, 10.041], [2.587, 1.647, 10.186], [5.306, 8.948, 5.901], [2.439, 5.98, 10.833], [6.487, 7.631, 11.441], [5.923, 6.235, 5.259], [10.247, 4.506, 8.569], [1.723, 9.815, 6.962], [6.281, 4.722, 5.83], [6.855, 5.044, 7.32], [4.933, 3.802, 5.902], [8.547, 2.899, 7.238], [9.44, 5.187, 6.165], [0.447, 2.175, 7.832], [0.943, 2.064, 6.262], [4.836, 10.209, 6.859], [8.374, 6.14, 13.684], [6.051, 3.249, 15.454], [4.603, 2.099, 19.058], [10.167, 1.381, 13.865], [0.988, 6.722, 23.846], [0.983, 9.164, 23.907], [9.738, 2.776, 23.484], [2.734, 6.771, 21.887], [4.484, 6.721, 23.844], [2.735, 1.524, 21.903], [2.734, 8.017, 23.476], [4.27, 1.808, 17.15], [1.037, 5.254, 15.641], [9.734, 9.496, 22.094], [6.576, 8.925, 19.211], [6.237, 2.776, 23.485], [2.464, 0.903, 17.753], [6.062, 6.971, 19.612], [6.006, 3.41, 17.101], [2.624, 1.349, 19.799], [6.232, 6.775, 21.886], [1.249, 7.705, 18.825], [0.987, 5.359, 22.369], [2.735, 4.242, 22.088], [7.986, 9.164, 23.909], [0.986, 3.921, 23.904], [4.214, 7.681, 18.506], [9.735, 8.02, 23.477], [9.818, 5.884, 17.906], [0.564, 10.028, 14.33], [6.311, 5.957, 17.966], [2.001, 7.146, 13.819], [4.24, 10.489, 20.312], [9.86, 1.652, 19.77], [4.485, 10.611, 22.385], [0.726, 1.678, 15.746], [9.738, 6.772, 21.89], [8.46, 9.626, 18.394], [7.986, 10.612, 22.387], [6.237, 4.247, 22.09], [7.987, 1.479, 23.862], [2.736, 2.774, 23.485], [0.985, 10.611, 22.386], [9.739, 4.242, 22.086], [7.989, 5.358, 22.366], [0.989, 1.477, 23.862], [4.483, 9.162, 23.905], [9.855, 6.632, 19.826], [4.487, 1.476, 23.861], [10.062, 0.378, 18.035], [4.517, 5.728, 20.213], [8.056, 0.399, 20.131], [1.043, 5.583, 20.322], [6.236, 9.5, 22.098], [7.989, 3.921, 23.9], [6.236, 1.528, 21.903], [6.235, 8.018, 23.476], [3.216, 3.368, 16.627], [6.812, 10.551, 15.864], [1.114, 2.683, 19.195], [4.485, 5.358, 22.368], [2.734, 9.497, 22.094], [7.943, 5.856, 20.063], [9.736, 1.523, 21.904], [4.128, 6.97, 15.867], [7.984, 6.724, 23.84], [8.322, 5.28, 15.061], [2.717, 6.61, 19.674], [1.041, 0.31, 20.321], [2.791, 9.424, 15.985], [4.485, 3.919, 23.901], [0.891, 6.74, 17.097], [1.034, 10.438, 16.614], [5.984, 0.434, 19.447], [9.922, 6.554, 13.47], [2.243, 4.527, 12.893], [8.69, 3.122, 19.473], [4.451, 5.218, 17.033], [9.249, 8.736, 14.808], [10.687, 8.468, 16.386], [5.352, 6.807, 14.1], [8.469, 0.235, 14.694], [5.552, 9.04, 15.425], [7.574, 5.424, 12.436], [5.374, 1.717, 15.347], [9.326, 8.42, 19.578], [2.421, 5.531, 17.95], [4.938, 10.339, 17.538], [7.55, 7.474, 14.056], [7.197, 0.774, 17.703], [2.58, 9.139, 13.772], [1.134, 5.641, 13.84], [4.312, 8.67, 16.773], [1.129, 3.416, 17.088], [7.937, 4.472, 18.144]]}, "run_times": ["melt and quench of 2 cells with the learned potential PET-MAD, 64 runs (165 atoms): 2,186 to 5,502 s each on 4 vCPUs (AMD EPYC, Intel Xeon).", "r²SCAN relaxation, 128 runs (165 atoms): 105 to 862 s each on 16 vCPUs (AMD EPYC, Intel Xeon).", "HSE06 single point, 4 runs (165 atoms): 472 to 562 s each on 16 vCPUs (AMD EPYC)."]}